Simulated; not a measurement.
{"what": "Decomposition of MoO3 in the gas", "formula": "MoO3", "about": "The first step by which one uncharged molecule falls into two, in the gas, which competes with atomic layer deposition. Routes of several steps, chains of radicals, reactions between molecules and those on surfaces weren't searched, and any of them can be far faster. The molecule is a precursor, a co-reactant or a possible by-product of a cycle that deposits a conductor, and may never have been made. Formulas show which atoms are joined, and no multiple bonds.", "method": {"program": "The DFT code, in Gaussian basis sets, with all electrons and scalar relativity (X2C), but for the values that are marked as in plane waves.", "search": "The learned potential OrbMol-v2 searched each species' shapes, conformers and spins. It also ranked the breaking of every bond outside a ring, and the usual eliminations, in which an atom or group moves through a ring of up to six to another that then leaves. It sought the saddles of up to six with low products. DFT followed the loss of each ligand from a metal, and what the potential found likeliest of the rest. Retro-ene steps, those that break two bonds of a ring, and most within one alkyl group weren't searched.", "structures": "The lowest few forms of each low spin, and the saddles, were relaxed in PBE0-D3(BJ), which also gave the harmonic vibrations. That used x2c-TZVPPall on C and H, and the energies' basis on other atoms.", "energies": "Single points on those structures, each with a search for lower electronic states, in x2c-TZVPPall (quadruple zeta from K on) with added diffuse functions, and with no counterpoise correction. Open shells are unrestricted, and so is a singlet where that lowers it. Each species has the spin that is lowest in ωB97M-V, which is the main method, and a saddle has the molecule's. ωB97M(2) is a double hybrid, which can fail badly for a partly filled d shell.", "CCSD(T)": "On restricted Hartree–Fock orbitals, in x2c-TZVPPall, plus MP2's change on going to x2c-QZVPPall with added diffuse functions. Hf to Hg instead have cc-pwCVTZ-PP and cc-pwCVQZ-PP, with core potentials. The valence is correlated, with any shells just under it. It isn't extrapolated to a complete basis.", "plane_waves": "Four functionals that are used on metals' surfaces are shown for comparison, and enter no rate. They are PAW single points on the same structures and spins, with 10 Å or more between periodic images, and cutoffs centred on 510 or 570 eV. RPBE has no dispersion, and optB88-vdW is close kin to rev-vdW-DF2, so their agreement shows little.", "thermal_terms": "An ideal gas of rigid rotors with unscaled harmonic vibrations, in one conformer. The entropy of modes under about 100 cm⁻¹ is damped by Grimme's formula. All the methods share these terms, and the spin–orbit shift.", "charges_and_bond_orders": "Intrinsic charges come from the DFT code's own form of intrinsic atomic orbitals, and bond orders are Wiberg–Mayer indices in similar orbitals.", "rates": "A channel with a saddle has transition-state theory's rate, with no tunnelling. One without is a rough ceiling, as no path was calculated: the equilibrium constant, times the rate at which its products would rejoin at every collision of hard spheres 5 Å across. That ceiling and kT/h cap every channel. A barrier to rejoining, a change of spin or the need to line up can make the real rate lower by powers of ten. Each is then slowed to 100 Pa of N2 by Lindemann and Hinshelwood's formula, with strong collisions and harmonic states. They're forward rates alone, and an error of 10 kJ/mol changes one 8-fold at 300 °C. The shared entropies' error can be tenfold too, and isn't in the spread."}, "check_against_measurements": "On 30 measured transition metals' bond enthalpies (nearly all to F, Cl or methyl, and none of them to Zr or Hf), ωB97M-V is off by a mean of 18 kJ/mol (4.8%), and passes the marks that were set beforehand. Those had too few cases like this molecule's fastest channel to check it. Against 5 measured rates of silanes' and aluminium alkyls' eliminations at high pressure, the rates were off by a mean factor of 18.1 in ωB97M-V, 19.8 in PBE0-D3(BJ) and 86.0 in r²SCAN-D4. As free-energy barriers, in ωB97M-V, 8 differences between them of over 0.2 eV (0.68 on average) were 29% off, and 100% had the right sign. So ωB97M-V missed our pass mark (tenfold, with differences under 50% off and 85% right in sign). No transition metal's rate was checked, nor the slowing at low pressure.", "searched": {"starts_of_the_molecule": 20, "channels_ranked_by_the_learned_potential": 2, "saddles_sought": 0, "saddles_that_it_found": 0}, "doubts": ["Some of these results are doubtful; see the notes after them."], "channels": [{"reaction": "MoO3 → MoO2 + O", "how": "a ligand leaves the metal", "products_less_the_molecule": {"enthalpy_at_298_K_kJ_per_mol": {"ωB97M-V": 556.0, "PBE0-D3(BJ)": 557.2, "r²SCAN-D4": 593.5, "ωB97M(2)": 586.7, "CCSD(T)": 571.8}, "agreement": "They agree on its sign, and span 37 kJ/mol, or 7% of ωB97M-V's.", "the_same_in_plane_waves": {"rev-vdW-DF2": 638.9, "r²SCAN+rVV10": 596.4, "optB88-vdW": 628.0, "RPBE": 598.1}, "spin–orbit_shift_within_those_kJ_per_mol (self-consistent two-component PBE0's)": -1.3, "PBE0-D3(BJ)_entropy_at_298_K_and_1_bar_J_per_mol_K": 153}, "ceiling_on_the_forward_rate_at_300_°C": {"log10_per_s_in_100_Pa_of_N2": {"ωB97M-V": -36.9, "PBE0-D3(BJ)": -37.0, "r²SCAN-D4": -40.1, "ωB97M(2)": -39.5, "CCSD(T)": -38.2}, "in_ωB97M-V": {"at_high_pressure": {"log10_per_s": -32.7, "Arrhenius_energy_kJ_per_mol": 555, "log10_of_the_prefactor_per_s": 17.9}, "log10_of_the_share_of_10_Pa_of_this_reactant_that_this_step_alone_would_split_at_equilibrium": -19.3}}}], "these_channels_together": {"conditions": "10 Pa of the vapour in 100 Pa of N2. In ωB97M-V at 300 °C the fastest is MoO3 → MoO2 + O, which has only a ceiling. It's for single molecules, with no oligomer counted.", "fastest_of_them_at_300_°C": "the same in every method", "log10_of_the_ceiling_on_the_forward_rate_per_s": {"100 °C": {"ωB97M-V": -63.5, "PBE0-D3(BJ)": -63.7, "r²SCAN-D4": -68.6, "ωB97M(2)": -67.7, "CCSD(T)": -65.6}, "200 °C": {"ωB97M-V": -47.3, "PBE0-D3(BJ)": -47.4, "r²SCAN-D4": -51.3, "ωB97M(2)": -50.6, "CCSD(T)": -49.0}, "300 °C": {"ωB97M-V": -36.9, "PBE0-D3(BJ)": -37.0, "r²SCAN-D4": -40.1, "ωB97M(2)": -39.5, "CCSD(T)": -38.2}, "400 °C": {"ωB97M-V": -29.5, "PBE0-D3(BJ)": -29.6, "r²SCAN-D4": -32.3, "ωB97M(2)": -31.8, "CCSD(T)": -30.7}}, "spread_across_methods_in_powers_of_ten": {"100 °C": 5.1, "200 °C": 4.0, "300 °C": 3.3, "400 °C": 2.8}, "°C_at_which_the_ceiling_on_the_forward_rate_reaches_0.01_per_s": {"ωB97M-V": "over 800", "PBE0-D3(BJ)": "over 800", "r²SCAN-D4": "over 800", "ωB97M(2)": "over 800", "CCSD(T)": "over 800"}, "°C_at_which_MoO3 → MoO2 + O_alone_would_split_1%_of_10_Pa_of_its_reactant_at_equilibrium": {"ωB97M-V": "over 800", "PBE0-D3(BJ)": "over 800", "r²SCAN-D4": "over 800", "ωB97M(2)": "over 800", "CCSD(T)": "over 800"}}, "species": [{"species": "MoO3", "spin_in_ωB97M-V": "singlet", "in_PBE0-D3(BJ)": {"ligands": [{"ligand": "O", "count": 3, "distances_Å": {"Mo–O": [1.69]}, "summed_bond_order": 1.75, "intrinsic_charge_e": -0.57}], "centre's_charge_e": {"intrinsic": 1.71, "Bader": 2.53}, "dipole_moment_D": 4.78, "highest_filled_level_eV": -9.13, "orbital_gap_eV": 4.44, "zero_point_energy_kJ_per_mol": 23.6, "entropy_at_298_K_J_per_mol_K": 284, "atoms_Å": "Mo 0.000 0.000 0.000; O 1.037 0.391 -1.277; O -0.107 -1.676 0.192; O -1.531 0.673 -0.246"}}, {"species": "MoO2", "spin_in_ωB97M-V": "triplet", "spins_relaxed_in_DFT": ["singlet", "triplet"], "other_low_spins'_electronic_energies_over_it_kJ_per_mol": {"broken-symmetry singlet": {"ωB97M-V": 22.9, "PBE0-D3(BJ)": 24.5, "r²SCAN-D4": 19.2, "ωB97M(2)": 23.1}}, "in_PBE0-D3(BJ)": {"ligands": [{"ligand": "O", "count": 2, "distances_Å": {"Mo–O": [1.682]}, "summed_bond_order": 1.94, "intrinsic_charge_e": -0.58}], "centre's_charge_e": {"intrinsic": 1.17, "Bader": 1.72}, "atoms_Å": "Mo 0.000 0.000 0.000; O 1.091 0.371 -1.226; O -1.489 0.775 -0.109"}}, {"species": "O", "spin_in_ωB97M-V": "triplet", "other_low_spins'_electronic_energies_over_it_kJ_per_mol": {"broken-symmetry singlet": {"ωB97M-V": 85.8, "PBE0-D3(BJ)": 72.3, "r²SCAN-D4": 61.5, "ωB97M(2)": 87.5}}}], "relaxed_again_in_plane_waves": {"method": "From the same search, relaxed in rev-vdW-DF2 with the spin held, and with vibrations by finite differences. Its entropy is harmonic, at 1 bar, with softer modes raised to 50 cm⁻¹.", "species": [{"species": "MoO3", "in_rev-vdW-DF2": {"spin": "singlet", "entropy_at_298_K_J_per_mol_K": 285, "wavenumbers_cm⁻¹_(imaginary_as_negative)": "261 331 331 931 931 970"}}]}, "notes_on_the_results": {"doubts": ["CCSD(T) is unsure for MoO2, whose T1 diagnostic is 0.040."]}, "run_times": ["search over shapes, conformers and spins, with the learned potential OrbMol-v2, 2 runs (3 to 4 atoms): 14 to 21 s each on 4 vCPUs (AMD EPYC, Intel Xeon).", "rev-vdW-DF2 relaxations and vibrations in plane waves, in the DFT code (4 atoms): 304 s on 8 vCPUs (AMD EPYC).", "single points in four functionals in plane waves, in the DFT code, 4 runs (1 to 4 atoms): 57 to 85 s each on 8 vCPUs (AMD EPYC).", "PBE0-D3(BJ) relaxations and vibrations, in the DFT code, 3 runs (1 to 4 atoms): 7 to 596 s each on 4 vCPUs (AMD EPYC).", "single points in four functionals, with PBE0's charges and bond orders, in the DFT code, 5 runs (1 to 4 atoms): 4 to 134 s each on 4 vCPUs (AMD EPYC).", "survey of the ways to fall apart, with the learned potential OrbMol-v2 (4 atoms): 34 s on 4 vCPUs (AMD EPYC).", "PBE0 single points without and with spin–orbit coupling, in the DFT code, 3 runs (1 to 4 atoms): 5 to 31 s each on 4 vCPUs (AMD EPYC).", "CCSD(T) in a triple-zeta basis, and MP2 in a quadruple-zeta one, in the DFT code (4 atoms): 18 s on 8 vCPUs (AMD EPYC).", "CCSD(T) in a triple-zeta basis, and MP2 in a quadruple-zeta one, in the DFT code, 2 runs (1 to 3 atoms): 3 to 91 s each on 4 vCPUs (AMD EPYC)."]}